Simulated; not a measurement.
{"formula": "KMoBr6", "space_group": "C2/c", "property": "Bader charges", "method": {"name": "r²SCAN+U+rVV10 (U = 2.7 eV on Mo), with Bader's analysis of the density", "program": "our DFT code", "known_error": "In our tests on over 100 crystals, our DFT code's and VASP's mean charges of an element differed by 0.01 e in the median, and by about 0.3 e at most, in perchlorates, where our DFT code's match a calculation with all the electrons."}, "notes": ["Sites are numbered by element in the order of the structure's list, and are given only where an element's atoms differ by 0.05 e or more.", "A Bader charge is not an oxidation state: in a salt it's usually smaller, and in an alloy it also counts how the atoms share the space.", "Our own script averages the atoms' charges, and gives any maximum of the density on a bond between two like atoms of a non-metal or metalloid to those atoms.", "Electrons between the atoms, as in an electride, count as an atom's unless the density has a maximum there.", "The remaining notes are on the crystal's structure and ground state.", "r²SCAN+U+rVV10 can choose the wrong magnetic order, or give one to a crystal that really has none."], "caution": "The crystal's structure or ground state is in some doubt; see the notes after the results.", "values": {"mean_charges_e": {"K": 0.85, "Mo": 1.77, "Br": -0.44}, "charges_of_unlike_sites_e": {"Br1": -0.37, "Br2": -0.44, "Br3": -0.5}, "mean_basin_volumes_Å3": {"K": 20.2, "Mo": 13.2, "Br": 35.3}}, "structure": {"cell": {"a": 9.834, "b": 8.652, "c": 11.628, "beta": 96.54}, "sites": [["K", "4e", 0, 0.5095, 0.25], ["Mo", "4c", 0.25, 0.25, 0], ["Br", "8f", 0.0176, 0.1679, 0.915], ["Br", "8f", 0.1752, 0.469, 0.5081], ["Br", "8f", 0.1854, 0.1987, 0.2017]], "relaxed_in": "r²SCAN+U+rVV10 (U = 2.7 eV on Mo)", "starting_structure": "a calculated one from the Alexandria database"}, "ground_state": {"method": "r²SCAN+U+rVV10", "program": "our DFT code", "energy_above_hull_meV_per_atom": 106, "magnetic_order": "ferromagnetic", "kind_of_order_is_decided_in_this_method": false}, "notes_on_the_results": {"notes": ["The remaining notes are on the crystal's structure and ground state.", "The magnetic order is undecided, since the lowest states are too close to rank with confidence.", "The crystal comes out as a metal with its U, which suits insulators: a U favours moments, and an order of charges or orbitals that would open a gap can be missed."]}, "run_times": {"this_property": ["Our DFT code, r²SCAN+U+rVV10 single point with Bader charges (16 atoms, 200 k-points, spin-polarised): 3.1 min on 16 vCPUs (Intel Xeon)."]}}